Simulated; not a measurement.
{"formula": "Sc6Pt13In4", "space_group": "Im-3m", "property": "optical response and colour of a metal", "method": {"name": "r²SCAN", "program": "dft", "known_error": "In our tests on 21 metals, its reflectance near 633 nm missed the measured one by 4 percentage points in the median, but by 19 to 28 in copper, TiN and AuAl₂, and in an earlier test by 38 in VN."}, "notes": ["The spectrum is that of independent particles, without local fields or spin–orbit coupling. The free electrons' damping isn't calculated, but taken as 0.1 eV. The transitions between bands are smeared by 0.1 eV, and their lifetimes, which would smooth peaks and dips, are left out.", "A reflectance is a flat surface's at normal incidence, and the colour is that of its mirror reflection in daylight. They and ε are means over polarisations. The film is free-standing and has that mean ε, and the sunlight is AM1.5G. The sphere is far smaller than the wavelength, and a value for a range is a mean over photon energy. The dip is the lowest clear local minimum from 390 to 750 nm, and its place is only rough.", "The lowest plasmon is taken as the first energy at which ε₁ rises through zero with an ε₂ under 2, or under 5 if that zero is sharp. The strongest peak of energy loss can lie far higher. Over 8 eV ε₁ often grazes zero, so the plasmon can be many eV wide, and another zero could have counted. Its energy hasn't been tested against measurement."], "values": {"unscreened_plasma_energy_of_free_electrons_eV": 2.73, "lowest_plasmon_eV": 11.8, "interband_onset_eV": null, "reflectance_percent": {"450 nm": 55, "550 nm": 52, "633 nm": 52, "650 nm": 51}, "permittivity_at_633_nm": {"ε1": 8.2, "ε2": 23}, "dip_in_reflectance": {"wavelength_nm": 410, "reflectance_percent": 48}, "interband_ε2": {"0.5 eV": 51, "0.75 eV": 43, "1 eV": 32, "1.25 eV": 22, "1.5 eV": 19, "2 eV": 23, "3 eV": 14, "5 eV": 5.8}, "colour_CIELAB": {"L*": 78, "a*": -2, "b*": -2, "C*": 3}, "sunlight_absorbed_by_an_opaque_piece_percent": 46, "daylight_through_a_10_nm_film_percent": 19, "absorption_of_a_small_sphere_in_water_um2_per_um3": {"400 to 700 nm": 12, "700 to 1350 nm": 5.7}, "mean_interband_ε2_from_800_to_2500_nm": 33}, "structure": {"cell": {"a": 9.46}, "sites": [["Sc", "12e", 0.2949, 0, 0], ["Pt", "2a", 0, 0, 0], ["Pt", "24h", 0, 0.3469, 0.3469], ["In", "8c", 0.25, 0.25, 0.25]], "relaxed_in": "r²SCAN", "starting_structure": "a guess, made by putting other elements into a known structure and scaling its cell"}, "ground_state": {"method": "r²SCAN", "program": "dft", "energy_above_hull_meV_per_atom": 134, "magnetic_order": "none"}, "notes_on_the_results": {"notes": ["The mean ε₁ first rises through zero at 1.14 eV, but with an ε₂ of 23 that is too damped to count as a plasmon. The lowest zero that is sharp, or has little loss, is the plasmon at 11.80 eV.", "Up to 8 eV, the mean ε₂ of the transitions between bands has a local peak of 25 at 2.4 eV. It is already over 1 at 0.3 eV, the lowest energy that is looked at, so no onset is given. A clear window, in which it stays under 1 just above the plasmon, is looked for only where the plasmon lies under 5 eV.", "The absorption of a small sphere of it in water has no strong, clear peak between 0.5 and 5 eV, but rises to 85 μm² per μm³ by 5 eV. The sphere's plasmon needs ε₁ near −3.5 and a small ε₂."]}, "run_times": {"this_property": ["r²SCAN single point with independent-particle optics (23 atoms, 6×6×6 k-mesh, 398 bands, k·p interpolation between the k-points): 4.8 min on 4 vCPUs (Intel Xeon)."]}}